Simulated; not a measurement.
{"material": "amorphous SiO₂/largely crystalline HfO₂ with an oxide layer of 50% Lu and 50% Nd", "family": "dipole layers between amorphous silica and largely crystalline hafnia", "design": {"dopant": "Lu", "codopant": "Nd", "share": 50}, "added_cations_1e14_per_cm2": {"Lu": 3.63, "Nd": 3.63}, "method": "Learned potentials made this structure. NEP89 quenched the two films, and PET-MAD relaxed them, and then, with every mass set to 25 u, melted the middle of the stack at 5000 K, held it at 3200 K for 4.5 ps, cooled it to 1400 K in 9 ps and then to 100 K, and relaxed it. r²SCAN in our DFT code at 500 eV (PAW, Γ point, dipole correction) then relaxed it for up to 12 steps, towards 0.12 eV/Å. Atoms tagged 0 stayed where the potentials put them, and those tagged 2 moved as one body. The undoped stacks' and crystalline oxides' values were calculated beforehand in our DFT code, with the same PAW files. A threshold shift is the vacuum step of a blank, which is the same stack with a layer of HfO₂, less this stack's. The learned potential is poor for open 4f shells, so it melted La in place of Nd, and only the DFT relaxation tells the two apart. There Nd is trivalent, with its 4f electrons held in the core, so their levels are left out of the gap.", "check_against_measurements": "This method missed its check: for six elements, differences between mean shifts were 0.32 V off, where 0.25 was allowed and predicting no change gives 0.44. That supports a large change's direction, and not its size. The other quantities are unchecked. No measured shift was compared for Lu. No measured shift was compared for Nd.", "limits": "There is no silicon channel, gate metal or fixed charge, and the layer was put at the interface by hand. The potentials have no explicit long-range electrostatics. PET-MAD's energies favour large dipoles more than r²SCAN's do, so it probably exaggerates differences between layers. The slab's free faces can set its gap. The melt's height is fixed by an assumed volume for each oxide, which the added thickness mostly repeats.", "note": "This is one small glass. Its step scatters from glass to glass by 0.6 to 1.2 V, depending on the layer, so only the mean of many is a prediction. A state's shares are as our DFT code divides it among the atoms, and another division would give other shares.", "caution": "Some of these results are doubtful; see the notes after them.", "zero_of_the_shifts": "The blank only adds HfO₂ to HfO₂, which should shift nothing, yet its vacuum step lies 0.26 ± 0.05 V from that of the stack with no layer, for an unknown cause. So the zero of these shifts is unsure by about that much, and those from the blank were mostly more negative than the measured ones.", "threshold_shift_of_all_cells_V": {"mean": -0.295, "standard_error": 0.064, "cells": 128, "mean_from_the_stack_with_no_layer": -0.03}, "r2SCAN": {"vacuum_step_hafnia_less_silica_eV": -0.463, "slab_gap_eV": 4.17, "highest_filled_state_shares": {"Si": 0.0, "O": 0.95, "Hf": 0.05, "Lu": 0.0, "Nd": 0.0}, "lowest_empty_state_shares": {"Si": 0.05, "O": 0.63, "Hf": 0.07, "Lu": 0.06, "Nd": 0.19}, "threshold_shift_V": -0.498, "largest_force_left_eV_per_angstrom": 0.11, "dopants": {"Lu": {"effective_coordination_number": 5.56, "oxygen_bond_angstrom": 2.222, "share_of_its_oxygens_on_Si": 0.29, "share_of_its_oxygens_on_Hf": 0.76}, "Nd": {"effective_coordination_number": 5.37, "oxygen_bond_angstrom": 2.368, "share_of_its_oxygens_on_Si": 0.45, "share_of_its_oxygens_on_Hf": 0.65}}, "Si_O_Si_bridges": 41, "oxygens_on_one_Si": 14, "O_O_bonds": 0}, "structure_from_the_learned_potentials": {"cell_angstrom": [10.5, 10.5, 29.0], "elements": "Si O Si O O Si Si O Si O O O O Si O Si O O O O Si O Si O O Si Si Si O O O O Si O O Si O O O Si O O O Si O Si O O O O O O O Si Si O O O O O O O Si Si Si O Si O O Si O O Hf Hf Hf Hf Hf O O O Hf Hf O Hf Hf O O O O O O Hf O O O O O O Hf Hf O Hf O O O O O O Hf O O O Hf O Hf O Hf Hf O O O O O Hf O Hf O O O O O Hf Hf O Hf Hf O O O O O O O O O O O O Lu O O Lu Nd Lu O Nd Nd O Lu O Nd O O O", "tags": "11110010100100000000010111100001010100101010001010110011000111111111001122212222211122112112121211111212111212122212112122121212122112212111212211111111111111111111", "positions_angstrom": [[7.345, 4.847, 8.924], [4.409, 4.97, 11.627], [1.176, 0.11, 14.811], [2.571, 10.082, 14.157], [0.617, 8.298, 5.611], [5.634, 7.336, 8.292], [5.953, 4.474, 11.64], [6.863, 6.361, 8.742], [10.007, 8.117, 14.327], [8.092, 10.269, 7.688], [0.619, 5.64, 5.747], [4.905, 8.014, 9.57], [3.835, 1.949, 5.121], [0.667, 4.243, 6.577], [4.625, 6.351, 7.466], [8.202, 0.136, 6.093], [4.425, 3.103, 7.363], [7.179, 9.641, 5.281], [0.771, 4.534, 8.176], [8.822, 2.155, 8.322], [4.677, 1.736, 8.201], [6.426, 4.203, 10.108], [8.435, 2.931, 6.955], [2.24, 8.678, 9.559], [6.773, 5.497, 12.628], [3.108, 5.852, 11.26], [3.054, 0.995, 10.696], [1.352, 7.004, 6.207], [7.817, 1.752, 5.97], [5.42, 7.312, 5.12], [9.778, 3.491, 6.255], [7.948, 1.724, 13.634], [3.579, 0.453, 5.764], [1.574, 1.036, 16.075], [2.006, 3.444, 6.145], [3.616, 8.568, 10.39], [9.753, 10.49, 5.613], [1.272, 7.04, 7.841], [3.394, 7.433, 11.551], [5.799, 8.831, 5.686], [3.941, 10.072, 10.944], [2.869, 7.014, 5.659], [9.348, 4.5, 20.151], [7.788, 0.97, 8.736], [6.238, 1.427, 8.525], [0.658, 9.84, 6.109], [8.831, 4.943, 9.517], [2.009, 0.063, 5.554], [0.421, 6.304, 10.171], [0.725, 9.852, 7.718], [7.881, 0.643, 10.28], [0.214, 1.08, 13.835], [3.978, 0.544, 7.342], [3.627, 3.347, 5.967], [9.288, 8.676, 11.439], [3.018, 1.815, 12.054], [5.976, 8.555, 7.279], [4.214, 4.76, 5.368], [7.401, 4.099, 7.478], [2.092, 5.21, 12.345], [10.199, 9.333, 10.234], [1.637, 0.609, 9.977], [9.451, 5.874, 10.67], [1.331, 5.856, 8.938], [9.404, 1.922, 14.314], [10.284, 8.346, 12.706], [1.007, 9.74, 9.336], [8.659, 7.264, 10.876], [4.566, 9.791, 5.203], [4.319, 6.324, 5.863], [9.587, 5.083, 12.042], [2.759, 5.618, 9.69], [6.858, 4.429, 22.348], [9.445, 2.675, 23.447], [4.195, 9.678, 23.44], [2.766, 4.372, 18.543], [9.447, 9.675, 23.444], [8.298, 0.929, 23.872], [5.449, 6.176, 21.864], [2.727, 6.178, 22.06], [1.611, 4.428, 22.351], [7.851, 4.466, 18.661], [3.815, 2.757, 17.909], [0.095, 2.846, 19.781], [9.444, 6.174, 23.446], [5.489, 4.431, 23.823], [6.657, 7.972, 20.217], [1.481, 7.826, 20.113], [0.239, 7.93, 23.813], [1.461, 6.026, 18.142], [0.245, 9.306, 15.153], [1.612, 7.929, 22.343], [5.549, 9.472, 13.633], [8.297, 4.428, 23.875], [6.495, 2.933, 18.149], [0.238, 4.424, 23.821], [4.177, 8.11, 19.254], [9.266, 5.929, 18.062], [0.29, 9.55, 19.68], [2.835, 0.962, 17.661], [6.59, 0.957, 20.164], [6.86, 7.923, 22.345], [4.054, 5.769, 17.703], [2.724, 2.68, 22.063], [9.142, 2.806, 18.354], [1.413, 4.415, 20.207], [9.493, 7.87, 19.933], [0.2, 2.67, 21.865], [5.219, 2.57, 19.637], [7.979, 6.174, 22.053], [0.157, 6.632, 14.636], [5.446, 2.686, 21.864], [6.862, 0.928, 22.345], [2.724, 9.679, 22.052], [5.464, 9.693, 19.697], [5.488, 0.93, 23.812], [4.134, 9.26, 15.113], [2.623, 7.75, 18.086], [8.298, 7.921, 23.872], [6.626, 4.429, 20.237], [7.974, 2.68, 22.058], [3.048, 7.932, 23.87], [4.214, 0.179, 16.473], [4.195, 2.68, 23.449], [1.817, 9.646, 18.25], [1.609, 0.928, 22.345], [9.563, 3.6, 14.145], [3.048, 0.927, 23.871], [3.07, 8.023, 16.22], [0.197, 9.679, 21.859], [5.489, 7.929, 23.816], [5.657, 5.657, 16.334], [0.454, 5.089, 13.488], [3.048, 4.432, 23.88], [4.196, 6.179, 23.449], [0.026, 6.167, 19.723], [5.447, 9.674, 21.857], [4.107, 0.728, 19.388], [7.534, 4.682, 16.113], [4.076, 4.295, 19.999], [0.204, 6.174, 21.866], [6.545, 9.532, 18.037], [0.238, 0.923, 23.819], [7.971, 9.676, 22.063], [8.456, 8.027, 14.711], [6.656, 6.168, 18.124], [1.565, 4.059, 14.816], [0.932, 0.98, 20.132], [8.004, 7.971, 18.471], [5.896, 3.067, 12.461], [5.594, 7.281, 15.242], [6.824, 7.766, 13.495], [3.447, 3.322, 13.69], [5.235, 6.211, 19.735], [5.158, 4.254, 14.951], [10.274, 4.015, 16.51], [7.788, 0.971, 17.587], [7.945, 9.267, 12.132], [7.205, 3.865, 14.139], [3.955, 1.846, 9.641], [6.501, 0.616, 12.027], [1.268, 2.982, 18.083], [9.23, 1.845, 15.911], [9.293, 9.924, 18.429]]}, "structure_after_r2SCAN": {"cell_angstrom": [10.5, 10.5, 29.0], "elements": "Si O Si O O Si Si O Si O O O O Si O Si O O O O Si O Si O O Si Si Si O O O O Si O O Si O O O Si O O O Si O Si O O O O O O O Si Si O O O O O O O Si Si Si O Si O O Si O O Hf Hf Hf Hf Hf O O O Hf Hf O Hf Hf O O O O O O Hf O O O O O O Hf Hf O Hf O O O O O O Hf O O O Hf O Hf O Hf Hf O O O O O Hf O Hf O O O O O Hf Hf O Hf Hf O O O O O O O O O O O O Lu O O Lu Nd Lu O Nd Nd O Lu O Nd O O O", "tags": "11110010100100000000010111100001010100101010001010110011000111111111001122212222211122112112121211111212111212122212112122121212122112212111212211111111111111111111", "positions_angstrom": [[7.343, 4.846, 8.898], [4.501, 4.88, 11.582], [1.38, -0.297, 14.61], [2.714, 9.597, 13.903], [0.617, 8.298, 5.611], [5.634, 7.336, 8.292], [6.017, 4.276, 11.502], [6.863, 6.361, 8.742], [10.211, 7.788, 14.253], [8.092, 10.269, 7.688], [0.619, 5.64, 5.747], [4.956, 7.991, 9.597], [3.835, 1.949, 5.121], [0.667, 4.243, 6.577], [4.625, 6.351, 7.466], [8.202, 0.136, 6.093], [4.425, 3.103, 7.363], [7.179, 9.641, 5.281], [0.771, 4.534, 8.176], [8.822, 2.155, 8.322], [4.677, 1.736, 8.201], [6.365, 4.099, 9.94], [8.435, 2.931, 6.955], [2.311, 8.636, 9.52], [6.929, 5.247, 12.433], [3.193, 5.766, 11.195], [3.086, 0.944, 10.705], [1.352, 7.004, 6.207], [7.817, 1.752, 5.97], [5.42, 7.312, 5.12], [9.778, 3.491, 6.255], [8.112, 1.437, 13.456], [3.579, 0.453, 5.764], [1.847, 0.66, 15.824], [2.006, 3.444, 6.145], [3.653, 8.527, 10.405], [9.753, 10.49, 5.613], [1.272, 7.04, 7.841], [3.428, 7.345, 11.525], [5.799, 8.831, 5.686], [3.989, 10.032, 10.935], [2.869, 7.014, 5.659], [9.708, 4.044, 19.909], [7.788, 0.97, 8.736], [6.238, 1.427, 8.525], [0.658, 9.84, 6.109], [8.806, 4.908, 9.544], [2.009, 0.063, 5.554], [0.426, 6.236, 10.189], [0.725, 9.852, 7.718], [7.902, 0.566, 10.249], [0.344, 0.584, 13.621], [3.978, 0.544, 7.342], [3.627, 3.347, 5.967], [9.47, 8.556, 11.468], [3.037, 1.726, 12.078], [5.976, 8.555, 7.279], [4.214, 4.76, 5.368], [7.401, 4.099, 7.478], [2.197, 5.046, 12.241], [10.28, 9.191, 10.2], [1.664, 0.546, 9.997], [9.476, 5.76, 10.723], [1.34, 5.848, 8.936], [9.6, 1.504, 14.119], [10.514, 8.097, 12.647], [1.062, 9.688, 9.32], [8.689, 7.147, 11.024], [4.566, 9.791, 5.203], [4.319, 6.324, 5.863], [9.647, 4.886, 12.039], [2.795, 5.584, 9.634], [7.234, 3.969, 22.068], [9.821, 2.216, 23.167], [4.57, 9.218, 23.16], [3.117, 3.922, 18.253], [9.823, 9.216, 23.164], [8.674, 0.469, 23.592], [5.824, 5.717, 21.584], [3.103, 5.718, 21.779], [1.987, 3.969, 22.071], [8.203, 3.986, 18.443], [4.124, 2.275, 17.658], [0.461, 2.384, 19.512], [9.82, 5.715, 23.166], [5.865, 3.972, 23.543], [7.031, 7.523, 19.935], [1.854, 7.37, 19.837], [0.614, 7.471, 23.533], [1.83, 5.582, 17.879], [0.464, 8.933, 15.114], [1.987, 7.469, 22.063], [5.694, 9.088, 13.317], [8.673, 3.969, 23.595], [6.829, 2.482, 17.879], [0.614, 3.964, 23.541], [4.544, 7.66, 18.947], [9.669, 5.362, 17.766], [0.664, 9.096, 19.409], [3.127, 0.498, 17.393], [6.962, 0.502, 19.86], [7.236, 7.464, 22.065], [4.418, 5.333, 17.422], [3.1, 2.221, 21.783], [9.461, 2.312, 18.162], [1.786, 3.949, 19.931], [9.875, 7.39, 19.614], [0.576, 2.211, 21.585], [5.549, 2.105, 19.357], [8.355, 5.715, 21.773], [0.327, 6.292, 14.541], [5.821, 2.227, 21.584], [7.237, 0.469, 22.065], [3.1, 9.219, 21.772], [5.819, 9.231, 19.417], [5.863, 0.47, 23.532], [4.308, 8.793, 14.813], [2.97, 7.289, 17.802], [8.674, 7.462, 23.592], [6.974, 3.975, 19.976], [8.349, 2.22, 21.778], [3.424, 7.472, 23.59], [4.45, -0.316, 16.178], [4.571, 2.22, 23.169], [2.159, 9.18, 17.959], [1.984, 0.468, 22.065], [9.871, 3.156, 13.946], [3.424, 0.467, 23.591], [3.32, 7.498, 15.903], [0.572, 9.22, 21.579], [5.864, 7.469, 23.536], [6.021, 5.3, 16.088], [0.616, 4.772, 13.395], [3.423, 3.972, 23.6], [4.572, 5.719, 23.169], [0.406, 5.691, 19.446], [5.823, 9.214, 21.576], [4.466, 0.252, 19.095], [7.889, 4.318, 15.807], [4.434, 3.846, 19.704], [0.579, 5.714, 21.586], [6.893, 9.082, 17.751], [0.614, 0.464, 23.539], [8.346, 9.216, 21.783], [8.652, 7.704, 14.6], [7.039, 5.724, 17.866], [1.802, 3.82, 14.713], [1.341, 0.529, 19.835], [8.36, 7.533, 18.188], [5.988, 2.832, 12.244], [5.866, 6.894, 14.953], [7.094, 7.476, 13.245], [3.657, 3.311, 13.518], [5.589, 5.763, 19.463], [5.48, 3.877, 14.767], [10.527, 3.538, 16.306], [8.131, 0.521, 17.435], [8.207, 9.235, 12.185], [7.509, 3.572, 13.87], [3.937, 1.827, 9.633], [6.614, 0.38, 12.022], [1.566, 2.589, 17.789], [9.428, 1.408, 15.709], [9.645, 9.506, 18.215]]}, "notes_on_the_results": {"known_limit": "Where our DFT code holds a lanthanide's 4f shell in the core, it uses pslibrary's PAW files with an added f projector. That projector was set by agreement with VASP, so a repeat in VASP isn't wholly independent. "}, "run_times": ["melt and quench of 2 cells with the learned potential PET-MAD, 64 runs (164 atoms): 2,451 to 6,297 s each on 4 vCPUs (AMD EPYC, Intel Xeon).", "r²SCAN relaxation in our DFT code, 128 runs (164 atoms): 128 to 1,250 s each on 16 vCPUs (AMD EPYC, Intel Xeon).", "HSE06 single point in our DFT code, 4 runs (164 atoms): 422 to 1,020 s each on 16 vCPUs (AMD EPYC, Intel Xeon)."]}